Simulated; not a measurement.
{"formula": "AgRuCl6", "space_group": "R-3", "property": "magnetocrystalline anisotropy and orbital moments", "method": {"name": "r²SCAN with spin–orbit coupling, in the projected form, by second variation", "program": "dft", "known_error": "Our tests hardly cover such a crystal, and so don't give its error. r²SCAN has no unique form for spins that can tilt. On 60 random magnets with small cells, in the DFT code but with older PAW data and coarser k-meshes, the spin–orbit part in its multicollinear form, which we trust less, differed from the projected form's by a median of 21%, and had the other sign for 6. In the projected form, second variation came within 10% of self-consistent runs for 56 of the 58 of those that had both."}, "notes": ["These values belong to the calculated collinear order, which may well not be the real one, and another order would have others.", "In the calculated order, spins are opposed in all of the Ru–Ru pairs at 6.15 Å and in none at 6.17 Å. The real crystal's pattern can be another.", "With 4d and 5d ions we have set three insulators against measurements, whose sizes are uncertain by a factor of two or three. For SrRu₂O₆ and NaOsO₃ r²SCAN gave the measured easy axis, but a smaller size, by up to about five times, or fifteen with canting left out. For (NH₄)₂ReF₆, with rubidium standing in for its ammonium, it gave about twice the size that a powder's susceptibility suggests, and the other sign.", "The anisotropy is for 0 K, and includes the dipolar energy. We haven't tested the orbital moments against measurements.", "The remaining notes are on the crystal's structure and ground state.", "r²SCAN can choose the wrong magnetic order, or give one to a crystal that really has none."], "caution": "Some of these results are doubtful; see the notes after them.", "structure": {"cell": {"a": 6.156, "c": 17.001}, "sites": [["Ag", "3a", 0, 0, 0], ["Ru", "3b", 0, 0, 0.5], ["Cl", "18f", 0.0167, 0.316, 0.4219]], "relaxed_in": "r²SCAN", "starting_structure": "a calculated one, made by putting other elements into a structure from the Materials Project or the Crystallography Open Database and relaxing it with the learned potential PET-OMat"}, "values": {"anisotropy_constant_MJ_per_m3": 0.26, "anisotropy_energy_meV_per_magnetic_atom": 0.3, "easy_axis": "[0.05 −0.13 1]", "hard_axis": "[−0.03 1 0.02]", "direction_is_clear_of_the_known_error": null, "orbital_moments_μB": {"spins along [0.05 −0.13 1]": {"Ru": 0.025, "Cl": 0.006}, "spins along [1 0.52 0]": {"Ru": 0.021, "Cl": 0.005}}}, "ground_state": {"method": "r²SCAN", "program": "dft", "energy_above_hull_meV_per_atom": 0, "magnetic_order": "antiferromagnetic"}, "notes_on_the_results": {"notes": ["These values may be far off, even in sign, since it is an insulator whose Ru has a d orbital of the minority spin that is 51% full.", "Spin–orbit coupling is added to the collinear state by second variation. In r²SCAN the spin moments within atomic spheres are Ru ±1.64, Cl ±0.09 μB. Without spin–orbit coupling, and on a rough k-mesh, the gap is about 0.5 eV.", "The easiest direction comes out as [0.05 −0.13 1]. Spins along [1 0.52 0] cost 0.302 meV per magnetic atom more, and along [−0.03 1 0.02], the hardest, 0.348. The barrier between the first two is K = 0.260 MJ/m³, to within about 0.004 from the k-points and their smearing. In our tests on insulators semilocal functionals have missed by as much as this K, so which direction is easiest is in some doubt.", "In meV per magnetic atom, the energy along [1 0.52 0] less that along [0.05 −0.13 1] is made of +0.301 from spin–orbit coupling in second variation and +0.001 from the dipolar fields between the atoms (without a sample's shape). Half the change in each element's spin–orbit energy is Ag −0.059, Ru +0.357, Cl +0.026. That splits what two elements cause together equally between them, and would add up to the first part if second order were exact.", "Orbital moments are means over a site's atoms, projected on orthogonalised (Löwdin) atomic orbitals, in second variation, and positive where parallel to the atom's spin.", "The dipolar part is summed over the spin density of the run without spin–orbit coupling. It leaves out each atom's field on itself, taking an atom to be all the points that lie nearest to it. With touching spheres as the atoms, it would be +0.002 meV per magnetic atom, in place of +0.001.", "In its projected form, r²SCAN sees the spin density only along the direction that is being tested, so a tilt of the spins away from that direction has no exchange field.", "The finest k-mesh has 480 points, with a smearing of 0.05 eV. The directions are compared by their free energies at that smearing. The PAW data and the cutoff, of 495 eV, are the defaults of the DFT code.", "The remaining notes are on the crystal's structure and ground state.", "The crystal's relaxation began in space group P-1 with 8 atoms in the primitive cell, and ended within 0.03 Å of the higher symmetry of space group R-3.", "Without a U, the gap in r²SCAN of a compound with moments on an open d shell can be several times too narrow.", "The ground state leaves out spin–orbit coupling, which is strong on Ru, and can change or remove the moments, and with them the order and any gap."]}, "run_times": {"this_property": ["r²SCAN single point (16 atoms, 60 k-points, spin-polarised): 35 s on 8 vCPUs (Intel Xeon).", "NumPy and SciPy, dipolar sum over the spin density: 13 s on 8 vCPUs (Intel Xeon).", "r²SCAN single point with force-theorem magnetic anisotropy, continued from the converged state (16 atoms, 60 k-points, 480-point k-mesh for the non-self-consistent bands, spin-polarised): 7.3 min on 8 vCPUs (Intel Xeon).", "Together these used 65 vCPU-minutes."]}}